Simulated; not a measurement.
{"formula": "MgNiGa", "space_group": "Imma", "property": "optical response and colour of a metal", "method": {"name": "r²SCAN", "program": "dft", "known_error": "In our tests on 21 metals, its reflectance near 633 nm missed the measured one by 4 percentage points in the median, but by 19 to 28 in copper, TiN and AuAl₂, and in an earlier test by 38 in VN."}, "notes": ["The spectrum is that of independent particles, without local fields or spin–orbit coupling. The free electrons' damping isn't calculated, but taken as 0.1 eV. The transitions between bands are smeared by 0.1 eV, and their lifetimes, which would smooth peaks and dips, are left out.", "A reflectance is a flat surface's at normal incidence, and the colour is that of its mirror reflection in daylight. They and ε are means over polarisations. The film is free-standing and has that mean ε, and the sunlight is AM1.5G. The sphere is far smaller than the wavelength, and a value for a range is a mean over photon energy. The dip is the lowest clear local minimum from 390 to 750 nm, and its place is only rough.", "The lowest plasmon is taken as the first energy at which ε₁ rises through zero with an ε₂ under 2, or under 5 if that zero is sharp. The strongest peak of energy loss can lie far higher. Over 8 eV ε₁ often grazes zero, so the plasmon can be many eV wide, and another zero could have counted. Its energy hasn't been tested against measurement."], "values": {"unscreened_plasma_energy_of_free_electrons_eV": 4.95, "least_unscreened_plasma_energy_over_polarisations_eV": 3.85, "polarisation_of_plasmon_and_onset": "along c", "lowest_plasmon_eV": 15.33, "interband_onset_eV": null, "reflectance_percent": {"450 nm": 49, "550 nm": 54, "633 nm": 61, "650 nm": 62}, "permittivity_at_633_nm": {"ε1": -7.4, "ε2": 17}, "dip_in_reflectance": {"wavelength_nm": 480, "reflectance_percent": 48}, "interband_ε2": {"0.5 eV": 66, "0.75 eV": 56, "1 eV": 32, "1.25 eV": 23, "1.5 eV": 23, "2 eV": 16, "3 eV": 15, "5 eV": 7.5}, "plasmonic_quality_−ε1/ε2_at_633_nm": 0.44, "colour_CIELAB": {"L*": 79, "a*": 4, "b*": 6, "C*": 7}, "sunlight_absorbed_by_an_opaque_piece_percent": 38, "daylight_through_a_10_nm_film_percent": 30, "width_of_hyperbolic_range_eV": 0.0, "absorption_of_a_small_sphere_in_water_um2_per_um3": {"400 to 700 nm": 17, "700 to 1350 nm": 4.6}, "mean_interband_ε2_from_800_to_2500_nm": 38}, "structure": {"cell": {"a": 5.051, "b": 5.072, "c": 6.747}, "sites": [["Mg", "4e", 0, 0.25, 0.6357], ["Ni", "4a", 0, 0, 0], ["Ga", "4c", 0.25, 0.25, 0.25]], "relaxed_in": "r²SCAN", "starting_structure": "a calculated one from the Open Quantum Materials Database"}, "ground_state": {"method": "r²SCAN", "program": "dft", "energy_above_hull_meV_per_atom": 15, "magnetic_order": "none"}, "notes_on_the_results": {"notes": ["The free electrons' plasma energy is 4.95 eV (4.9 along a, 3.8 along b and 5.9 along c). The plasmon is given for light polarised along c, where the crystal conducts best. With the transitions between bands, the lowest plasmon lies at 15.33 eV, where that polarisation's ε₁ rises through zero and ε₂, with the free electrons' part, is 0.57.", "For light polarised along c, the ε₂ of the transitions between bands is already over 1 at 0.3 eV, the lowest energy that is looked at, so no onset is given. A clear window, in which it stays under 1 just above the plasmon, is looked for only where the plasmon lies under 5 eV.", "At 633 nm, by axis, ε is −11 + 20i along a, 0.30 + 16i along b and −11 + 14i along c. Depending on the polarisation, it reflects 67% along a, 49% along b and 67% along c, a contrast of 18 points.", "The absorption of a small sphere of it in water has no strong, clear peak between 0.5 and 5 eV, but rises to 68 μm² per μm³ by 5 eV. The sphere's plasmon needs ε₁ near −3.5 and a small ε₂.", "From 1.95 eV to 3.26 eV, ε₁ is negative for one polarisation and positive for another, and that is the widest of several such stretches. But to count as hyperbolic it has to be larger in size than ε₂ in both, and no such range is 0.05 eV wide. Within that stretch it comes nearest at 2.75 eV, where ε is −5.1 + 14i along a, 5.5 + 16i along b and −0.35 + 13i along c.", "The remaining notes are on the crystal's structure and ground state.", "The crystal lies 15 meV per atom above another structure of this formula, one from our own calculations in space group Cmcm."]}, "run_times": {"this_property": ["r²SCAN single point with independent-particle optics (6 atoms, 9×9×9 k-mesh, 38 empty bands): 8.4 min on 4 vCPUs (AMD EPYC)."]}}